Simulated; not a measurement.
{"formula": "PtAuTe3", "space_group": "P2_1/m", "property": "band gap", "method": {"name": "HSE06, without phonons or spin–orbit coupling, but for the values that name the coupling", "program": "dft", "known_error": "In our tests HSE06 closed several narrow gaps, of up to 0.3 eV, and an optical one of 0.75 eV. A zero can also be false where the real crystal has a lower symmetry."}, "notes": ["The calculation keeps the crystal's symmetry, so it could miss a gap that needs orbitals or charges to order, or atoms to pair."], "structure": {"cell": {"a": 7.44, "b": 3.964, "c": 9.222, "beta": 89.24}, "sites": [["Pt", "2e", 0.093, 0.25, 0.3348], ["Au", "2e", 0.3904, 0.25, 0.7782], ["Te", "2e", 0.0377, 0.25, 0.8298], ["Te", "2e", 0.383, 0.25, 0.1641], ["Te", "2e", 0.7907, 0.25, 0.4932]], "relaxed_in": "r²SCAN+rVV10", "starting_structure": "a calculated one from the Alexandria database"}, "values": {"band_gap_eV": 0.0, "band_gap_with_spin_orbit_eV": 0.0}, "ground_state": {"method": "r²SCAN+rVV10", "program": "dft", "energy_above_hull_meV_per_atom": 95, "band_gap_eV": 0.0, "band_gap_with_spin_orbit_eV": 0.0, "magnetic_order": "none"}, "notes_on_the_results": {"notes": ["When HSE06 is made self-consistent with spin–orbit coupling, there is still no gap."]}, "run_times": {"this_property": ["HSE06 single point with band energies (10 atoms, 72 k-points, bands at 9 k-points): 51 s on 16 vCPUs (Intel Xeon).", "HSE06 single point (10 atoms, 72 k-points): 28 s on 16 vCPUs (AMD EPYC).", "r²SCAN+SOC single point with band energies (10 atoms, 108 k-points, with a search for the band edges over many further k-points): 32 s on 16 vCPUs (Intel Xeon).", "HSE06+SOC single point with band energies (10 atoms, 72 k-points, bands at 1 k-point): 2.5 min on 32 vCPUs (AMD EPYC).", "r²SCAN single point (10 atoms, 36 k-points): 11 s on 4 vCPUs (Intel Xeon).", "r²SCAN single point (10 atoms, 320 k-points): 35 s on 16 vCPUs (Intel Xeon).", "r²SCAN single point with band energies (10 atoms, 168 k-points, bands at 258 k-points): 10 s on 16 vCPUs (AMD EPYC).", "Together these used 2.0 vCPU-hours."]}}